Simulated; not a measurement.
{"property": "migration barrier, by several methods", "host": "Si3N4", "host_structure": "β-phase", "defect": "interstitial Cr", "charge": 1, "unpaired_electrons": 5, "definition": "The highest point of the lowest path that was found on which the guest can travel without end in at least one direction, counted from the defect's lowest form (a form is a relaxed local minimum), at a fixed charge and spin. As for diffusion in equilibrium, the path needn't pass through that form, though a guest that starts there has to get out of it first. The guest may take a host atom's site while that atom stays beside it (within 3.3 Å for the lowest form, unless the path has a lower one, and about 4.3 Å on the way, or 0.3 Å more in the larger cell). It leaves out the energy to form the defect, and any trapping at others. That path is r²SCAN's, for travel along [0 0 1]. A rough first look in r²SCAN tried the charges +3, +2, +1 and 0. This one was taken as the lowest of those over part of the gap. It needn't be the stable one at a given Fermi level.", "in_every_method": "The structures are r²SCAN's, in fixed supercells on the host's r²SCAN lattice, and the other methods' values are at those. A method shares the doubts of those that it builds on. There is no zero-point, thermal or spin–orbit term, and the two functionals have no added dispersion term. The number of unpaired electrons is held. A charged cell has a uniform background, and no correction, which would nearly cancel in a barrier.", "check_against_measurements": "Only the two functionals were set against measurements of anything like this defect. The search can miss a lower form or path, which no later method would mend, and a measured barrier can include trapping or be along a harder direction.", "methods": [{"method": "r²SCAN", "program": "dft", "how": "Plane-wave PAW DFT, on the host's r²SCAN lattice, with the supercell fixed and all atoms free. Forms were relaxed from many starts and joined by climbing-image elastic bands, in r²SCAN at 420 eV, in 126 sites with one mean-value k-point. The search then went on from its low forms and hops in 280 sites with the Γ point. In all it took 60 relaxations and 24 bands in r²SCAN. r²SCAN's barrier is from single points on the deciding structures, at 520 eV with one mean-value k-point. Those runs were made earlier, and aren't among the times below.", "known_error": "It missed 10 loosely measured barriers of interstitials, most in nitrides, by 0.43 eV on average (at worst 1.15 too low).", "barrier_eV": 0.13}, {"method": "HSE06", "program": "dft", "how": "r²SCAN's value, plus the change from r²SCAN to HSE06 in self-consistent single points, in 126 sites at 520 eV with one mean-value k-point.", "known_error": "With its own structures it did about as well as r²SCAN on those.", "barrier_eV": 0.11}, {"method": "RPA+ on r²SCAN's orbitals", "program": "dft", "how": "r²SCAN's value, plus the change from r²SCAN to exact exchange with random-phase correlation and a local short-range correction, evaluated once on r²SCAN's orbitals. That is for the whole cell of 126 sites at 500 eV, without the cores' correlation, at the one k-point (½, ½, 0).", "known_error": "It wasn't checked on this sort of defect, and was no nearer than r²SCAN to other guests' measured barriers. Another k-point moved its change by up to 0.24 eV in a test with a small gap, and by 0.03 or less in four others.", "barrier_eV": 0.09, "each_run_with_its_scf": ["42.3 minutes on 32 vCPUs, with 32 GiB", "35.0 minutes on 32 vCPUs, with 33 GiB"]}, {"method": "RPA+ on HSE06's orbitals", "program": "dft", "how": "HSE06's value, plus the change from HSE06 to exact exchange with random-phase correlation and a local short-range correction, evaluated once on HSE06's orbitals. That is for the whole cell of 126 sites at 500 eV, without the cores' correlation, at the one k-point (½, ½, 0).", "known_error": "It wasn't checked on this sort of defect, and was no nearer than r²SCAN to other guests' measured barriers. Other k-points moved its change by up to 0.05 eV in five hops in Si and Ge.", "barrier_eV": 0.09, "each_run_with_its_scf": ["41.1 minutes on 32 vCPUs, with 43 GiB", "43.9 minutes on 32 vCPUs, with 43 GiB"]}, {"method": "CCSD(T) embedded in RPA+", "program": "dft", "how": "The value in RPA+ on HSE06's orbitals, plus the change when coupled cluster with singles, doubles and perturbative triples replaces it for 61 electrons on and around 1 Cr and 6 N, in the same cell and at the same k-point. It keeps about 8 to 11 virtual natural orbitals for each occupied one, with an MP2 correction for more. The rest of the crystal stays in RPA+.", "known_error": "It wasn't checked on this sort of defect, and was no nearer than r²SCAN to other guests' measured barriers. A larger region or more virtual orbitals moved it by up to 0.03 eV in five simple closed-shell hops.", "doubts": ["Some of these results are doubtful; see the notes after them."], "barrier_eV": 0.07, "each_run_with_its_scf_and_rpa": ["66.9 minutes on 60 vCPUs, with 84 GiB", "120.3 minutes on 60 vCPUs, with 81 GiB"], "notes_on_the_results": {"doubts": ["The program warned of embedding_open_shell_cut, as given below."]}}], "warnings_in_those_runs": {"correlation_precision": "With these settings, the correlated method runs partly below double precision.", "embedding_open_shell_cut": "Energy differences, such as spin gaps, can be wrong by several tenths of an eV."}, "structures": {"about": "r²SCAN's places in the smaller cell, in Å, of the atoms near the change, at the minimum and then at the saddle, where like atoms are paired by nearness. The saddle needn't lie beside the minimum, so the arrows needn't show a single hop, and an atom's periodic image may be nearer to the guest than the place that is shown. A star marks CCSD(T)'s region.", "unit_cell_ang": [[7.605, 0.0, 0.0], [-3.803, 6.587, 0.0], [0.0, 0.0, 2.906]], "supercell_ang": [[0.0, 0.0, 8.717], [0.0, 13.173, 0.0], [-11.408, -6.587, 0.0]], "atoms": ["Cr* 0.00 0.00 0.00 → 0.00 0.00 -0.71", "N* 1.00 -2.12 0.02 → 1.01 -2.15 0.01", "N* 1.33 1.92 0.02 → 1.35 1.95 0.01", "N* -2.33 0.20 0.02 → -2.37 0.20 0.01", "N* -1.02 2.18 -1.43 → -1.01 2.15 -1.43", "N* -1.38 -1.97 -1.43 → -1.35 -1.95 -1.43", "N* 2.40 -0.20 -1.43 → 2.37 -0.20 -1.43", "Si 2.48 -1.16 0.02 → 2.47 -1.16 0.03", "Si -0.23 2.73 0.02 → -0.23 2.72 0.03", "Si -2.25 -1.57 0.02 → -2.24 -1.55 0.03", "N -1.02 2.18 1.47 → -1.02 2.18 1.47", "N -1.38 -1.98 1.47 → -1.38 -1.98 1.47", "N 2.40 -0.20 1.47 → 2.40 -0.20 1.47", "Si 2.22 1.53 -1.45 → 2.24 1.56 -1.45", "Si 0.21 -2.69 -1.45 → 0.22 -2.72 -1.45", "Si -2.44 1.16 -1.45 → -2.47 1.17 -1.45", "Si 2.22 1.53 1.49 → 2.22 1.52 1.48", "Si 0.21 -2.69 1.49 → 0.21 -2.68 1.48", "Si -2.44 1.16 1.49 → -2.43 1.16 1.48", "N 1.37 1.97 -2.89 → 1.38 1.98 -2.89", "N 1.02 -2.17 -2.89 → 1.02 -2.18 -2.89", "N -2.39 0.20 -2.89 → -2.40 0.21 -2.89"]}, "run_times": ["r²SCAN single point, in the DFT code, 2 runs (127 atoms): 20 to 21 s each on 16 vCPUs (AMD EPYC).", "HSE06 single point, in the DFT code, 2 runs (127 atoms): 135 to 136 s each on 16 vCPUs (AMD EPYC).", "RPA+ single point on r²SCAN's orbitals, in the DFT code, 2 runs (127 atoms): 2,099 to 2,541 s each on 32 vCPUs (AMD EPYC).", "RPA+ single point on HSE06's orbitals, in the DFT code, 2 runs (127 atoms): 2,470 to 2,634 s each on 32 vCPUs (AMD EPYC).", "CCSD(T) within RPA+ single point on HSE06's orbitals, in the DFT code, 2 runs (127 atoms): 4,016 to 7,219 s each on 60 vCPUs (AMD EPYC, Intel Xeon)."]}